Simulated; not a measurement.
{"defect": "a dangling bond on Ge, backed by three Ge", "passivant": "H", "place": "0.9 Å into the Ge from interface 2, Ge(001) under nitrided GeO₂", "stack": "nitrided GeO₂ on Ge(001)", "series": ["one dangling bond's passivants (at H99, a dangling bond on Ge, backed by three Ge) in a stack of nitrided GeO₂ on Ge(001), by the passivant", "H on the dangling bonds in a stack of nitrided GeO₂ on Ge(001)"], "model": "The clean cell has 193 atoms and is 11.4 × 11.4 Å in the plane. It repeats 17 Å of Ge and 11 Å of amorphous GeO₂, with no vacuum. In the plane the Ge has r²SCAN's lattice constant (a = 5.677 Å). The film is one small, fully bonded network of about 3.6 g/cm³, which stands in for the glass. It has five N atoms near interface 1 and three near interface 2, but its band edges and permittivity are taken as the pure oxide's. The channel's atoms with one, two and three bonds to O or N number 1, 7 and 0 at interface 1, and 4, 3 and 1 at interface 2. The cell is one of 48 networks that were annealed by switching bonds under a model of springs, with four H atoms on chosen sorts of site. The learned potential PET-MAD relaxed the lowest, and r²SCAN chose among eight for a low energy, a clean gap, a small field in the channel and a usual density. The cell was aged until 47 anneals and pushes with PET-MAD proposed nothing that r²SCAN put 0.01 eV lower. r²SCAN then relaxed its atoms and its period. A real interface has many local structures, and this is only one.", "method": "Plane-wave PAW DFT in our DFT code, with waves that fade out about a cutoff of 510 eV and end at 561, the one k-point (¼, ¼, ¼) and 0.01 eV of Gaussian smearing. The meta-GGA r²SCAN and the screened hybrid HSE06 each relaxed all the atoms, at a fixed lattice. The learned potential PET-MAD, which knows no charge, relaxed 11 starts of the bare defect and 12 with the passivant, and proposed their forms. Rough neutral single points, and then the relaxed states' orbitals, suggested which charges could be stable with the Fermi level between about -1.6 and 1.8 eV on HSE06's scale below. No charge past ±4 was tried, nor past ±2 in a cell that differs from the clean one only by an O atom or an added H. r²SCAN relaxed the likeliest forms, and any that were built by rule, with the charge +1, 0 or −1 when bare and 0 with the passivant. In each charge that the passivated one held, it also relaxed any new form among the lowest two that another learned potential found from those forms and 32 or more distortions. HSE06 relaxed the lowest of them, and further starts. Each charge's lowest state was then solved again with a free spin and a search for lower electronic states. A charge counts only if it stays at the defect, and its periodic images are removed by this study's own solution of Komsa and Pasquarello's model for layered dielectrics. The single points are only of the charges that HSE06 holds. So small a cell can't show a shallow level. A layer's band edges are calculated apart, in the same functional on a k-mesh, and lined up by the potential at its inner atoms. They are the bulk material's, and lack a thin layer's confinement, though a monolayer's are those of the lone sheet. A crystal's have r²SCAN's shift from spin–orbit coupling, which nothing else has, and a glass's lie in the tails of its bands. No energy has vibrations or temperature.", "known_errors": "Against 10 measured activation energies of H₂'s reaction with dangling bonds and of the H's loss, with zero-point terms, HSE06 was 0.35 eV off on average (16% of their size). That missed our marks, but beat predicting no change between like cases. The others' mean misses were: HISS 0.36 eV (17%), r²SCAN 0.39 eV (18%). At the Si and Ge of a channel, its barriers counted from H₂ in the gas were on average 0.33 eV too low (21%), and its energies to free an H atom 0.48 eV too high (18%). Some of the measured barriers count from H₂ dissolved in the oxide, which could move that first error by 0.1 eV (6%) either way. Those are all in Si, SiGe, SiC or SiO₂, and no other material's, passivant's or step's energy was checked. r²SCAN's anharmonic X–H stretches were on average 2.6% from 12 measured ones, some of them on free surfaces. That failed our check, as it did no better between like cases than predicting no change. Against 10 measured levels of dangling bonds at Si and SiC under SiO₂, HSE06 was 0.58 eV off on average (28% of the gap). That failed our check, as it did no better between like cases than predicting no change. On Si its +1/0 levels were on average 0.31 eV too low (28%), and its 0/−1 levels 0.13 eV too high (12%). On SiC those of a C adatom over a second-layer C, which may not be the measured centre, were 2.01 eV too high (62%). Against 46 measured levels of main-group defects in bulk crystals, placed in the middle of such stacks' channels, HSE06 gave a value for 43, and was 0.13 eV off on average (7% of the gap). That missed our marks, but beat predicting no change between like cases. Against 24 measured levels of transition metals placed likewise, HSE06 was 0.18 eV off on average (13% of the gap). That passed our check. Against 9 measured levels in insulators, which are less surely assigned, HSE06 gave a value for 7, and was 0.54 eV off on average (8% of the insulator's calculated gap), mostly too low. That missed our marks, but beat predicting no change between like cases. Against 36 measured valence offsets at insulators, HSE06 was 0.73 eV off on average (36% of their size), mostly too low. That missed our marks, but beat predicting no change between like cases. HSE06's isotropic hyperfine couplings were a median of 22% from 9 measured ones. That missed our marks, but beat predicting no change between like cases. A 4×4 k-mesh moved r²SCAN's formation energies of seven defects by up to 0.03 eV (about 1%) in a stack on Si that is 12 Å wide, and a Si vacancy's by 0.18 eV (about 5%) in one of 11 Å. The search for forms had one round unless the method says two, and it can miss a lower one, above all in a glass. After one round, a harder search put some charge over 0.1 eV lower in r²SCAN in 18 of 70 random defects, by 0.55 eV on average (19% of those formation energies) and up to 1.3. After two, a third round did so in 8 of 50 others, by 0.47 eV on average (23% of those formation energies) and up to 1.0. A state with fewer than two unpaired electrons had our DFT code's light search for lower electronic states, and its standard one lowered none of 180 such states. In 139 defects, VASP's r²SCAN levels on the same structures differed by 0.02 eV on average (0.8% of the first layer's HSE06 gap). In 73 cases drawn at random, a wider search from another seed found a passivated form over 0.1 eV lower in r²SCAN for 21, by up to 3.44 eV (74% of its binding energy). In 69 cases, VASP's r²SCAN binding energy on the same structures differed by 0.03 eV on average (0.5%).", "notes": ["The passivated site is the clean stack's own, which was built round this H.", "In each charge the search preferred forms in which the passivant stays as a cap on that atom. One with other bonds can be lower.", "The lone interstitial: In HSE06's charge +1 it brings the new bonds Ge37–H194 and Ge45–H194. In HSE06's charge −1 it brings the new bond Ge62–H194.", "Bare: At a level outside the gap of Ge, one of the two charges would in time give its carrier to those bands. It stays at the defect here, since this thin cell's gap is wider or its own atoms hold it.", "With the passivant: No other charge was run, as no form had an orbital at the defect that could take one in that range. This cell can't show a shallow level."], "conventions": "Edges, levels and orbitals count from each functional's own valence edge of Ge, where that layer comes nearest to the bare defect, though a lone interstitial inside that layer counts from the edge at its own place. A built-in field makes that edge vary with depth, which moves any energy that changes the charge. A binding energy is what it takes to remove the passivant, and a reaction energy is negative where passivation gives energy off. An energy at an edge or at mid-gap has the Fermi level there in Ge, and each defect in its lowest held charge. Atoms keep their numbers in the clean stack, added ones follow those, and z runs across the layers. Each near atom is at its periodic image nearest the defect, so a bond may cross the cell's edge. An IAO charge is an atom's charge in our DFT code's intrinsic atomic orbitals.", "band_edges_eV": {"HSE06": {"Ge": {"valence": 0.0, "conduction": 0.67}, "amorphous GeO₂": {"valence": -3.35, "conduction": 1.84}}, "HISS": {"Ge": {"valence": 0.0, "conduction": 0.93}, "amorphous GeO₂": {"valence": -3.85, "conduction": 2.43}}, "TASK": {"Ge": {"valence": 0.0, "conduction": 0.73}, "amorphous GeO₂": {"valence": -2.94, "conduction": 2.29}}, "r²SCAN": {"Ge": {"valence": 0.0, "conduction": 0.26}, "amorphous GeO₂": {"valence": -2.65, "conduction": 1.29}}, "G₀W₀ from HSE06, in the bulk crystal, on HSE06's scale, with no like correction to the defect's levels": {"known_error": "G₀W₀'s edges aren't shown to be better than the hybrids'.", "Ge": {"valence": -0.51, "conduction": 0.27}}}, "binding_energy_eV": {"against a free H atom": {"with both in charge 0": {"HSE06": 2.88, "HISS": 3.0, "r²SCAN": 2.91}, "at the valence edge": {"HSE06": 2.88, "HISS": 3.0, "r²SCAN": 2.77}, "at mid-gap": {"HSE06": 2.61, "HISS": 2.84, "r²SCAN": 2.64}, "at the conduction edge": {"HSE06": 2.28, "HISS": 2.38, "r²SCAN": 2.51}}, "against interstitial H, as found at one place 7.2 Å into the Ge": {"at the valence edge, where HSE06 gives that the charge +1": {"HSE06": 1.84, "r²SCAN": 1.78}, "at mid-gap, where HSE06 gives that the charge +1": {"HSE06": 1.91, "r²SCAN": 1.78}, "at the conduction edge, where HSE06 gives that the charge −1": {"HSE06": 1.27, "r²SCAN": 1.6}}}, "reaction_energy_at_mid-gap_eV": {"exchanging atoms with H₂ molecules": {"HSE06": -0.35, "HISS": -0.58, "r²SCAN": -0.31}}, "effect on the gap of Ge": {"bare, it has a deep level in the gap; with the passivant, it is neutral across the gap": ["HSE06", "HISS"], "bare, it has the charge −1 across the gap, as a fixed charge or an ionised acceptor; with the passivant, it is neutral across the gap": ["r²SCAN"]}, "lowest_held_charges_as_the_Fermi_level_rises_through_that_gap": {"bare": {"HSE06": ["0", "−1"], "HISS": ["0", "−1"], "TASK": ["−1"], "r²SCAN": ["−1"]}, "passivated": {"HSE06": ["0"], "HISS": ["0"], "r²SCAN": ["0"]}}, "charge_transition_levels_eV": {"bare": {"+1/0": {"HSE06": -0.34, "HISS": -0.25, "TASK": -0.56}, "0/−1": {"HSE06": 0.06, "HISS": 0.31, "TASK": -0.02, "r²SCAN": -0.14}}, "passivated": "No deep level was found."}, "agreement_of_the_functionals": {"spread_of_the_binding_energy_at_mid-gap": "0.23 eV, or 9% of HSE06's binding energy", "all_give_the_reaction_with_the_elements_one_sign": true, "all_give_one_effect_on_the_gap": false}, "bare_at_mid-gap_in_HSE06": [{"charge": "−1", "net_spin_moment_mu_B": 0, "atoms": [{"atom": "Ge8", "bonds_angstrom": {"Ge14": 2.532, "Ge11": 2.538, "Ge1": 2.636}, "bond_angles_degrees": [91.6, 95.2, 99.6], "iao_charge": -0.07, "iao_charge_in_the_clean_stack": 0.09}], "largest_move_of_a_host_atom_angstrom": {"within 5 Å": 0.48, "beyond": 0.12}, "localised_orbitals": [{"eV": -0.27, "spin": "both", "filling": 1.0, "share_on_the_near_atoms": 0.62, "largest_shares": {"Ge8": 0.26, "Ge14": 0.08, "Ge1": 0.07, "Ge22": 0.04}}], "included_correction_for_periodic_images_eV": 0.05}], "passivated_in_HSE06": [{"charge": "0", "net_spin_moment_mu_B": 0, "atoms": [{"atom": "Ge8", "bonds_angstrom": {"H99": 1.518, "Ge14": 2.445, "Ge11": 2.462, "Ge1": 2.545}, "bond_angles_degrees": [103.7, 105.7, 106.0, 111.2, 111.8, 118.2], "iao_charge": 0.09, "iao_charge_in_the_clean_stack": 0.09}, {"atom": "H99", "bonds_angstrom": {"Ge8": 1.518}, "iao_charge": -0.02, "iao_charge_in_the_clean_stack": -0.02}], "distances_across_the_defect_angstrom": {"Ge8–H99": 1.52}, "largest_move_of_a_host_atom_angstrom": {"within 5 Å": 0.0, "beyond": 0.0}, "included_correction_for_periodic_images_eV": 0.0, "near_atoms_angstrom": {"Ge8": [0.29, 0.14, 0.69], "H99": [-0.29, -0.14, -0.69], "O163": [0.58, -2.03, -1.7], "Ge14": [-1.57, 0.97, 2.04], "Ge11": [1.16, -1.76, 1.99], "Ge1": [2.18, 1.84, 0.58], "Ge137": [0.3, -1.05, -3.13], "O185": [1.06, 0.53, -3.12], "O188": [-1.37, -0.52, -3.11], "N105": [2.82, 2.19, -1.17], "Ge111": [2.63, 0.97, -2.51], "O182": [3.24, -0.61, -2.16], "Ge133": [0.84, -3.77, -1.72], "Ge22": [-0.21, 2.33, 3.54], "O160": [-1.39, 2.47, -3.18], "Ge9": [1.16, 3.63, 1.94], "Ge136": [-2.18, 0.97, -3.58], "Ge19": [2.61, -0.53, 3.51], "Ge10": [3.95, 0.82, 1.96]}}], "hydrogen's_vibrations_in_r²SCAN": {"charge": "0", "stretches_with_only_that_bond's_atoms_moving_per_cm": [{"bond": "Ge8–H99", "length_angstrom": 1.518, "with_H": {"harmonic": 2170, "anharmonic_fundamental": 2105}, "with_D": {"harmonic": 1545, "anharmonic_fundamental": 1513}}], "harmonic_modes_of_its_H_with_all_other_atoms_held_per_cm": [489, 610, 2159], "their_zero_point_energy_eV": {"H": 0.202, "D": 0.143}}, "run_times": ["r²SCAN relaxation in our DFT code, 40 runs (192 to 194 atoms): 84 to 1,120 s each on 16 vCPUs (AMD EPYC, AMD EPYC 9755, AMD EPYC 9R45, Intel Xeon, Intel Xeon 6975P-C).", "search of the defect's forms with the learned potential PET-MAD, 4 runs (192 to 194 atoms): 84 to 273 s each on 16 vCPUs (AMD EPYC, Intel Xeon).", "r²SCAN single point with a search for lower states in our DFT code, 7 runs (192 to 194 atoms): 175 to 608 s each on 16 vCPUs (AMD EPYC, Intel Xeon).", "r²SCAN rough single points on the proposed forms in our DFT code, 8 runs (192 to 194 atoms): 42 to 400 s each on 16 vCPUs (AMD EPYC, AMD EPYC 9755, AMD EPYC 9R45, Intel Xeon, Intel Xeon 6975P-C).", "HSE06 relaxation in our DFT code, 8 runs (193 to 194 atoms): 239 to 1,109 s each on 32 vCPUs (AMD EPYC, Intel Xeon).", "HSE06 single point with a search for lower states in our DFT code, 2 runs (193 atoms): 42 to 44 s each on one H100.", "HSE06 relaxation in our DFT code, 3 runs (192 atoms): 15 to 29 s each on one H200.", "HSE06 single point with a search for lower states in our DFT code, 3 runs (192 atoms): 42 to 45 s each on one H200.", "HISS single point with a search for lower states in our DFT code, 3 runs (192 atoms): 53 to 56 s each on one H200.", "HISS single point with a search for lower states in our DFT code, 2 runs (193 atoms): 56 to 66 s each on one H100.", "TASK single point with a search for lower states in our DFT code, 4 runs (192 to 193 atoms): 161 to 500 s each on 16 vCPUs (AMD EPYC, Intel Xeon).", "relaxations with a learned potential, and not DFT, 7 runs (193 to 194 atoms): 4 to 13 s each on one shared H100.", "r²SCAN displacements of hydrogen in our DFT code (193 atoms): 887 s on 16 vCPUs (Intel Xeon 6975P-C).", "HSE06 single point with a search for lower states in our DFT code, 3 runs (194 atoms): 968 to 1,872 s each on 32 vCPUs (AMD EPYC, AMD EPYC 9755)."]}